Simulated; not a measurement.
{"formula": "K5Pr4Si4O16F", "space_group": "I-4", "property": "electronic permittivity and Born charges", "method": {"name": "HSE06 perturbation theory, with the ions held, on the structure from r²SCAN", "program": "our DFT code", "known_error": "In our tests of HSE06 on 19 crystals without moments, the electronic permittivity was typically 2% from the measured one, and at worst 35% too low, but no tested crystal had 4f in the core."}, "notes": ["The indices and the reflectance, at normal incidence, hold well below the gap and above the vibrations, and the polarisability is by Clausius and Mossotti's relation. A single permittivity is a mean over directions, and the single index and the reflectance follow from the mean electronic permittivity. The principal indices are listed lowest first, and the birefringence is their spread.", "Tensors have x along a and y in the plane of a and b, and a Born tensor is that of the atom at its site's listed position, with a row for each direction of the field. An element's sites are numbered in the structure's order.", "The structure's stability wasn't tested in HSE06.", "The remaining notes are on the crystal's structure and ground state.", "Pr is calculated as trivalent, with its 4f electrons held in the core, so their moment and levels are left out. Its PAW file is pslibrary's, regenerated with an added f projector that was set by agreement with VASP.", "Pr's filled 4f level can really lie above the anions' bands, and narrow the gap greatly.", "The gap in r²SCAN is usually too narrow, unless a real 4f level lies inside it."], "structure": {"cell": {"a": 12.409, "c": 5.521}, "sites": [["K", "2a", 0, 0, 0], ["K", "8g", 0.0924, 0.3975, 0.5003], ["Pr", "8g", 0.1177, 0.8156, 0.4827], ["Si", "8g", 0.1042, 0.2453, 0.991], ["O", "8g", 0.0357, 0.2057, 0.7539], ["O", "8g", 0.0507, 0.1973, 0.2389], ["O", "8g", 0.116, 0.3764, 0.0046], ["O", "8g", 0.1997, 0.7737, 0.0538], ["F", "2b", 0, 0, 0.5]], "relaxed_in": "r²SCAN", "starting_structure": "a calculated one from the Materials Project"}, "values": {"electronic_permittivity": 2.98, "refractive_index": 1.73, "principal_refractive_indices": [1.724, 1.724, 1.727], "birefringence": 0.003, "reflectance_below_the_gap": 0.071, "electronic_polarisability_Å3_per_formula_unit": 40.3, "electronic_permittivity_tensor": [[2.97, 0, 0], [0, 2.97, 0], [0, 0, 2.98]], "born_charges_e": [{"site": "K1", "mean": 1.19, "tensor": [[1.18, 0.03, 0], [-0.03, 1.18, 0], [0, 0, 1.2]]}, {"site": "K2", "mean": 1.21, "tensor": [[1.26, 0.03, -0.02], [0.06, 1.23, 0.01], [-0.02, 0.02, 1.14]]}, {"site": "Pr", "mean": 3.85, "tensor": [[4.17, -0.07, -0.17], [-0.06, 3.64, 0], [-0.04, -0.02, 3.73]]}, {"site": "Si", "mean": 2.94, "tensor": [[2.75, 0.46, -0.04], [0.36, 2.69, 0.02], [-0.12, 0.06, 3.38]]}, {"site": "O1", "mean": -2.05, "tensor": [[-2.34, -0.09, -0.53], [-0.09, -1.42, -0.37], [-0.51, -0.39, -2.4]]}, {"site": "O2", "mean": -2.05, "tensor": [[-2.19, -0.11, 0.36], [-0.07, -1.44, 0.41], [0.39, 0.44, -2.51]]}, {"site": "O3", "mean": -1.88, "tensor": [[-2.01, -0.22, -0.02], [-0.17, -2.18, -0.04], [-0.01, -0.09, -1.44]]}, {"site": "O4", "mean": -1.96, "tensor": [[-1.84, 0.14, 0.28], [0.1, -2.1, 0.01], [0.31, 0, -1.94]]}, {"site": "F", "mean": -1.42, "tensor": [[-1.62, -0.05, 0], [0.05, -1.62, 0], [0, 0, -1.02]]}]}, "ground_state": {"method": "r²SCAN", "program": "our DFT code", "energy_above_hull_meV_per_atom": 0, "magnetic_order_without_4f_moments": "none"}, "run_times": {"this_property": ["Our DFT code, HSE06 single point (30 atoms, 3×3×3 k-mesh): 3.0 min on 16 vCPUs (Intel Xeon).", "Our DFT code, HSE06 DFPT permittivity and Born charges with their ground state (30 atoms, 3×3×3 k-mesh): 5.8 min on 32 vCPUs (AMD EPYC).", "Together these used 3.9 vCPU-hours."]}}